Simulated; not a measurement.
{"formula": "Fe2Ni3Ir", "space_group": "P2_1/m", "property": "magnetic ground state among collinear orders", "method": {"name": "r²SCAN", "program": "dft", "known_error": "On metals of V to Ni other than oxides and halides in our tests, it told rightly whether a magnet has a net moment or is an antiferromagnet in 82 of 96, made strong magnets' net moments 14% too large on average, and gave moments to 13 of 22 that have no magnetic order. Its competing phases and elements may have used any of our builds. Put on one zero, their energies agreed within 0.13 meV per atom in nine of ten, but about one magnetic run in fifty ended in another state."}, "notes": ["The moments are spins alone, and a site's is that within a sphere whose radius is about 0.4 of its atom's shortest bond.", "A label such as Fe1 counts that element's sites, in the structure's order.", "The values with spin–orbit coupling rest on a further run, with no atom moved and the spins started along c. All the others leave it out.", "Moments that are too large can reverse the polarisation's sign, as they do in iron.", "r²SCAN puts the magnetic metals Cr, Fe and Co too low in energy beside many of their compounds, so one that has been made can seem unstable, most of all where that element is among its competing phases.", "In our tests r²SCAN made most magnetic metals' net moments too large, a few by over half. A weak moment can be several times too large, and even a large one may not be real.", "The magnetic orders were compared without spin–orbit coupling, which is strong on Ir, and can change which is lowest."], "caution": "Some of these results are doubtful; see the notes after them.", "structure": {"cell": {"a": 5.121, "b": 3.645, "c": 7.586, "beta": 91.53}, "sites": [["Fe", "2e", 0.13, 0.25, 0.0875], ["Fe", "2e", 0.6504, 0.25, 0.4118], ["Ni", "2e", 0.114, 0.25, 0.7542], ["Ni", "2e", 0.123, 0.25, 0.4196], ["Ni", "2e", 0.6356, 0.25, 0.0815], ["Ir", "2e", 0.6126, 0.25, 0.7456]], "relaxed_in": "r²SCAN", "starting_structure": "a calculated one from the Alexandria database"}, "values": {"magnetic_order": "ferromagnetic", "kind_of_order_is_decided_in_this_method": true, "net_moment_μB_per_formula_unit": 9.13, "magnetisation_T": 1.5, "site_moments_μB": {"Fe1": 3.15, "Fe2": 3.14, "Ni1": 0.87, "Ni2": 0.81, "Ni3": 0.84, "Ir": 0.72}, "spin_polarisation_at_fermi_level_percent": -50, "with_spin_orbit": {"sizes_of_spin_moments_μB": {"Fe": 3.14, "Ni": 0.83, "Ir": 0.7}, "net_spin_moment_μB_per_formula_unit": 9.08}, "without_it_on_the_same_k_points": {"sizes_of_spin_moments_μB": {"Fe": 3.15, "Ni": 0.84, "Ir": 0.72}, "net_spin_moment_μB_per_formula_unit": 9.15}, "list_of_orders": [{"order": "parallel spins", "energy_meV_per_magnetic_atom": 0}, {"order": "spins opposed in none of the Fe1–Fe1 pairs at 2.60 Å, all of the Fe2–Fe2 pairs at 2.76 Å, none of the Fe1–Fe2 pairs at 3.52 Å and none at 3.58 Å", "energy_meV_per_magnetic_atom": 47}, {"order": "spins opposed in none of the Fe1–Fe1 pairs at 2.60 Å, all of the Fe2–Fe2 pairs at 2.76 Å, none of the Fe1–Fe2 pairs at 3.52 Å and all at 3.58 Å", "energy_meV_per_magnetic_atom": 51}, {"order": "spins opposed in all of the Fe1–Fe1 pairs at 2.60 Å, all of the Fe2–Fe2 pairs at 2.76 Å, none of the Fe1–Fe2 pairs at 3.52 Å and all at 3.58 Å", "energy_meV_per_magnetic_atom": 88}]}, "ground_state": {"method": "r²SCAN", "program": "dft", "energy_above_hull_meV_per_atom": 42}, "notes_on_the_results": {"notes": ["By their coarse meshes of k-points, the list's energies can be several meV off.", "The polarisation is averaged over about 0.1 eV, and is negative since it favours the minority spin.", "This is the lowest state found from 26 collinear starts. The list's distances and energies, per Fe or Ni atom, are from rougher runs with fewer k-points, on the structure relaxed from parallel spins. With the two compared states relaxed and with the full k-points, the best other state lies 43 meV per Fe or Ni atom higher. The list leaves out further states, from +63 up."]}}